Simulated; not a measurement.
{"material": "P4/mmm MnPd(110) on I4/m Nb₅Te₄(100)", "family": "joints between two conductors", "design": {"substrate": "Nb5Te4", "film": "MnPd", "fit": 1}, "method": "One abrupt interface between two stoichiometric slabs in vacuum, at 0 K, with the film strained to the substrate. Indices are on the axes of each space group's standard setting. Each crystal was relaxed beforehand in r²SCAN+rVV10 in VASP. The learned potential PET-MAD ranked its faces and endings, and with D3 chose the arrangement, and but for magnetic metals and some other magnets set the film's thinning and inner displacements and each slab's far face, which DFT holds as they are. r²SCAN+rVV10 in our DFT code (PAW, 480 eV, dipole correction) relaxed up to 6 Å on each side of the interface, and the same atoms of each slab alone, for up to three pairs of endings. The values are those of the pair with the highest work of separation less the cost of its two cuts, which is the potential's less what the bare slabs gain in DFT.", "check_against_measurements": {"summary": "The works were compared with published values for 30 pairs. The 6 pairs of solid elements, whose values rest on estimated surface energies, were 0.27 J/m² off (root mean square), but the 24 of a metal on a carbide, nitride or boride, mostly measured as liquid drops and then raised by 28% (the median by which the solid metals' calculated surface energies exceed their liquids' measured surface tensions), were 1.3 J/m² too high on average, and their differences hardly beat predicting none (1.15 against 1.26 J/m²). The work functions of 41 faces, nearly all of elements, were 0.31 eV off, and 0.11 eV too low on average. Works between other compounds, and the distance, are unchecked. About a fifth of the library was added after this comparison: most of its magnets, ordered alloys and semimetals, every crystal of over 24 atoms, and those with Pr, Nd or a noble gas.", "properties": {"work of separation": {"bar": "missed, with an error in a change of 1.18 J/m², against a bar of 0.45 and 1.44 for predicting no change", "least_change_taken_as_resolved": "1.45 J/m²"}, "contact potential": {"bar": "missed, with an error in a change of 0.41 eV, against a bar of 0.30 and 0.82 for predicting no change", "least_change_taken_as_resolved": "0.45 eV"}}}, "warnings": ["r²SCAN often makes a magnetic metal's moments too large, as it may MnPd's.", "Nothing tests how far the two crystals would react in time, or whether this interface could be grown. Other faces, endings or oxygen contents can give very different values."], "caution": "Some of these results are doubtful; see the notes after them.", "substrate": {"formula": "Nb5Te4", "space_group": "I4/m", "lattice_lengths_A": [10.336, 10.336, 3.685], "face": "(100)", "cells_in_the_ending": 1, "outer_planes_before_relaxing": "Te, Nb at 1.0 Å, Nb at 1.7 Å, Te at 2.3 Å", "on_the_relaxed_bare_face": "each element's outermost atom lies at a depth of 0.0 Å for Te and 1.5 Å for Nb", "bare_work_function_eV": 4.09}, "film": {"formula": "MnPd", "space_group": "P4/mmm", "lattice_lengths_A": [2.842, 2.842, 3.6], "face": "(110)", "cells_in_the_ending": 1, "outer_planes_before_relaxing": "MnPd, MnPd at 2.0 Å", "on_the_relaxed_bare_face": "each element's outermost atom lies at a depth of 0.0 Å for Mn and 0.1 Å for Pd", "note": "The lattice lengths are the unstrained crystal's, and the bare levels the strained film's.", "bare_work_function_eV": 4.13}, "fit": "5 cells of MnPd(110) on 2 of Nb₅Te₄(100), with [001] along [001], in 76.2 Å² and 114 atoms; the film is strained by +2.9% and +2.4% in the plane and −2.9% along its normal", "values": {"work_of_separation_J_per_m2": 1.38, "shortest_distance_across_A": 2.5, "contact_potential_eV": 0.04}, "standard_errors": {}, "definitions": {"work_of_separation_J_per_m2": "The energy to part the interface into two relaxed slabs, with the film still strained.", "shortest_distance_across_A": "The shortest distance between an atom of the substrate and one of the film.", "contact_potential_eV": "The film's work function less the substrate's, on the bare faces that join."}, "search": ["the learned potential PET-MAD, with D3's dispersion, relaxed 32 placings, and has a work of separation of 2.31 J/m² for this one", "Nb₅Te₄ ends, before relaxing and in one cell of its face, in Te, Nb at 1.0 Å, Nb at 1.7 Å, Te at 2.3 Å", "MnPd ends, before relaxing and in one cell of its face, in MnPd, MnPd at 2.0 Å", "MnPd's (110) is (100) on the fcc-like axes that are often used for it", "the potential has no spin, and was given V in place of Mn", "in the search, magnetic MnPd kept its bulk's structure throughout"], "other_endings": [], "bonding": "shortest distance across 2.50 Å (Pd–Nb, the film's atom first); contacts within 1.17 times their covalent radii and 0.7 Å of both atoms' shortest: Pd–Nb 7.9 per nm² at 2.50–3.11 Å, Pd–Te 3.9 per nm² at 2.62–3.03 Å, Mn–Te 6.6 per nm² at 2.66–3.21 Å, Mn–Nb 9.2 per nm² at 2.77–3.17 Å", "magnetism": ["bulk MnPd is antiferromagnetic, with 4.1 µB on Mn, which came lowest from 6 collinear starts in VASP's r²SCAN before it was relaxed, by 89 meV for each magnetic atom; longer and non-collinear orders weren't tried, and the real crystal's may differ", "in our DFT code's spheres, which differ from VASP's, its magnetic atoms nearest the interface have 3.9 to 4.3 µB on Mn, against 4.4 µB on Mn at the bare face; inside the slab they have 4.1 µB on Mn", "MnPd's cells are counted as magnetic ones, and its slab's moments needn't cancel", "with spins started as in the bulk, the joined cell has −2.6 µB, and its parts 0.0"], "moments_of_the_structures_atoms_bohr_magnetons": [0.0, 0.0, 0.0, 0.0, -0.0, 0.0, 0.0, 0.0, 0.0, 0.0, 0.0, 0.0, 0.0, 0.0, -0.0, 0.01, -0.02, 0.0, 0.0, 0.01, -0.02, -0.0, 0.01, 0.01, -0.04, -0.17, -0.08, -0.0, 0.0, -0.0, 0.0, 0.0, -0.0, 0.0, -0.0, 0.0, 0.0, -0.01, -0.0, -0.0, 0.0, 0.0, -0.0, 0.02, -0.0, -0.0, -0.01, -0.02, -0.0, 0.11, 0.0, -0.14, 0.01, -0.03, -0.03, -4.34, 4.11, -0.06, 0.04, -4.1, 4.07, -0.07, 0.03, -4.07, 4.29, -0.01, -0.03, -4.34, 4.11, -0.06, 0.03, -4.12, 4.08, -0.05, 0.06, -4.1, 3.94, 0.01, -0.03, -4.34, 4.11, -0.07, 0.03, -4.12, 4.12, -0.03, 0.05, -4.12, 4.1, 0.02, -0.03, -4.34, 4.11, -0.06, 0.03, -4.12, 4.14, -0.03, 0.05, -4.15, 3.97, 0.02, -0.03, -4.34, 4.11, -0.06, 0.04, -4.1, 4.11, -0.06, 0.0, -4.02, 4.22, 0.06], "structure": {"cell_A": [[3.685, 0.0, 0.0], [0.0, 20.673, 0.0], [0.0, 0.0, 40.96]], "symbols": "Te Nb Nb Te Nb Te Nb Nb Te Te Nb Nb Te Nb Te Nb Nb Te Te Nb Nb Te Nb Te Nb Nb Te Te Nb Nb Te Nb Te Nb Nb Te Te Nb Nb Te Nb Te Nb Nb Te Te Nb Nb Te Nb Te Nb Nb Te Pd Mn Mn Pd Pd Mn Mn Pd Pd Mn Mn Pd Pd Mn Mn Pd Pd Mn Mn Pd Pd Mn Mn Pd Pd Mn Mn Pd Pd Mn Mn Pd Pd Mn Mn Pd Pd Mn Mn Pd Pd Mn Mn Pd Pd Mn Mn Pd Pd Mn Mn Pd Pd Mn Mn Pd Pd Mn Mn Pd", "substrate_atoms": 54, "positions_from_the_learned_potential_A": [[0.0, 9.51, 6.71], [1.84, 0.83, 8.27], [1.84, 8.68, 8.82], [3.68, 2.81, 9.33], [3.68, 0.0, 10.25], [3.68, 7.38, 10.61], [1.84, 1.94, 11.34], [1.84, 9.05, 12.05], [1.84, 4.55, 12.31], [3.68, 0.63, 13.06], [3.68, 6.4, 13.33], [0.0, 3.22, 14.04], [1.84, 8.12, 14.65], [1.84, 5.17, 15.28], [1.84, 2.22, 15.91], [3.68, 7.11, 16.51], [0.0, 3.93, 17.22], [3.52, 9.71, 17.39], [1.83, 5.79, 18.26], [2.04, 1.31, 18.52], [1.65, 8.45, 19.14], [0.1, 2.96, 19.98], [0.39, 0.11, 20.4], [3.42, 7.64, 21.16], [2.02, 1.91, 22.04], [1.49, 9.55, 22.41], [1.39, 5.05, 22.58], [0.0, 19.84, 6.71], [1.84, 11.16, 8.27], [1.84, 19.02, 8.82], [3.68, 13.15, 9.33], [3.68, 10.34, 10.25], [3.68, 17.72, 10.61], [1.84, 12.28, 11.34], [1.84, 19.38, 12.05], [1.84, 14.88, 12.31], [3.68, 10.96, 13.06], [3.68, 16.74, 13.33], [0.0, 13.56, 14.04], [1.84, 18.45, 14.65], [1.84, 15.5, 15.28], [1.84, 12.56, 15.91], [3.68, 17.45, 16.51], [0.0, 14.27, 17.22], [0.2, 20.07, 17.52], [1.86, 16.15, 18.28], [1.66, 11.55, 18.39], [2.16, 18.78, 19.31], [3.48, 13.11, 19.78], [3.5, 10.37, 20.3], [0.39, 17.94, 21.33], [3.21, 11.97, 22.52], [2.54, 20.03, 22.43], [1.4, 14.21, 22.43], [1.31, 17.76, 34.25], [3.15, 15.69, 34.25], [3.15, 17.76, 32.3], [1.31, 15.69, 32.3], [1.31, 17.76, 30.34], [3.15, 15.69, 30.34], [3.15, 17.76, 28.39], [1.31, 15.69, 28.39], [1.31, 17.76, 26.44], [3.15, 15.69, 26.44], [3.15, 17.76, 24.49], [1.31, 15.69, 24.49], [1.31, 13.62, 34.25], [3.15, 11.56, 34.25], [3.15, 13.62, 32.3], [1.31, 11.56, 32.3], [1.31, 13.62, 30.34], [3.15, 11.56, 30.34], [3.15, 13.62, 28.39], [1.31, 11.56, 28.39], [1.31, 13.62, 26.44], [3.15, 11.56, 26.44], [3.15, 13.62, 24.49], [1.31, 11.56, 24.49], [1.31, 9.49, 34.25], [3.15, 7.42, 34.25], [3.15, 9.49, 32.3], [1.31, 7.42, 32.3], [1.31, 9.49, 30.34], [3.15, 7.42, 30.34], [3.15, 9.49, 28.39], [1.31, 7.42, 28.39], [1.31, 9.49, 26.44], [3.15, 7.42, 26.44], [3.15, 9.49, 24.49], [1.31, 7.42, 24.49], [1.31, 5.35, 34.25], [3.15, 3.29, 34.25], [3.15, 5.35, 32.3], [1.31, 3.29, 32.3], [1.31, 5.35, 30.34], [3.15, 3.29, 30.34], [3.15, 5.35, 28.39], [1.31, 3.29, 28.39], [1.31, 5.35, 26.44], [3.15, 3.29, 26.44], [3.15, 5.35, 24.49], [1.31, 3.29, 24.49], [1.31, 1.22, 34.25], [3.15, 19.82, 34.25], [3.15, 1.22, 32.3], [1.31, 19.82, 32.3], [1.31, 1.22, 30.34], [3.15, 19.82, 30.34], [3.15, 1.22, 28.39], [1.31, 19.82, 28.39], [1.31, 1.22, 26.44], [3.15, 19.82, 26.44], [3.15, 1.22, 24.49], [1.31, 19.82, 24.49]], "relaxed_positions_A": [[0.0, 9.51, 6.71], [1.84, 0.83, 8.27], [1.84, 8.68, 8.82], [3.68, 2.81, 9.33], [3.68, 0.0, 10.25], [3.68, 7.38, 10.61], [1.84, 1.94, 11.34], [1.84, 9.05, 12.05], [1.84, 4.55, 12.31], [3.68, 0.63, 13.06], [3.68, 6.4, 13.33], [0.0, 3.22, 14.04], [1.84, 8.12, 14.65], [1.84, 5.17, 15.28], [1.84, 2.22, 15.91], [3.68, 7.11, 16.51], [0.0, 3.93, 17.22], [3.68, 9.73, 17.38], [1.84, 5.8, 18.26], [1.84, 1.3, 18.54], [1.83, 8.44, 19.08], [-0.0, 2.99, 19.95], [0.01, 0.08, 20.41], [3.67, 7.6, 21.15], [1.84, 1.83, 21.82], [1.83, 9.51, 22.29], [1.83, 4.91, 22.65], [0.0, 19.84, 6.71], [1.84, 11.16, 8.27], [1.84, 19.02, 8.82], [3.68, 13.15, 9.33], [3.68, 10.34, 10.25], [3.68, 17.72, 10.61], [1.84, 12.28, 11.34], [1.84, 19.38, 12.05], [1.84, 14.88, 12.31], [3.68, 10.96, 13.06], [3.68, 16.74, 13.33], [0.0, 13.56, 14.04], [1.84, 18.45, 14.65], [1.84, 15.5, 15.28], [1.84, 12.56, 15.91], [3.68, 17.45, 16.51], [0.0, 14.27, 17.22], [0.0, 20.07, 17.49], [1.84, 16.15, 18.27], [1.84, 11.64, 18.4], [1.85, 18.77, 19.21], [3.68, 13.16, 19.85], [3.68, 10.37, 20.29], [0.01, 17.86, 21.23], [3.66, 11.85, 22.52], [1.85, 19.82, 22.29], [1.82, 14.14, 22.61], [1.82, 17.6, 34.33], [3.66, 15.53, 34.33], [3.66, 17.6, 32.38], [1.82, 15.53, 32.38], [1.82, 17.6, 30.43], [3.66, 15.53, 30.43], [3.66, 17.62, 28.5], [1.82, 15.53, 28.51], [1.82, 17.62, 26.59], [3.66, 15.59, 26.58], [3.67, 17.74, 24.44], [1.82, 15.68, 24.73], [1.82, 13.46, 34.33], [3.66, 11.4, 34.33], [3.66, 13.46, 32.38], [1.82, 11.4, 32.38], [1.82, 13.46, 30.43], [3.66, 11.4, 30.43], [3.66, 13.46, 28.49], [1.82, 11.37, 28.48], [1.82, 13.46, 26.58], [3.66, 11.4, 26.52], [3.66, 13.58, 24.68], [1.81, 11.4, 24.59], [1.82, 9.33, 34.33], [3.66, 7.26, 34.33], [3.66, 9.33, 32.38], [1.82, 7.26, 32.38], [1.82, 9.33, 30.43], [3.66, 7.26, 30.43], [3.66, 9.3, 28.46], [1.82, 7.24, 28.45], [1.82, 9.31, 26.5], [3.66, 7.25, 26.42], [3.66, 9.37, 24.49], [1.82, 7.31, 24.49], [1.82, 5.19, 34.33], [3.66, 3.13, 34.33], [3.66, 5.19, 32.38], [1.82, 3.13, 32.38], [1.82, 5.19, 30.43], [3.66, 3.13, 30.43], [3.66, 5.19, 28.43], [1.82, 3.13, 28.46], [1.82, 5.16, 26.48], [3.66, 3.09, 26.44], [3.66, 5.15, 24.55], [1.82, 2.95, 24.48], [1.82, 1.06, 34.33], [3.66, 19.66, 34.33], [3.66, 1.06, 32.38], [1.82, 19.66, 32.38], [1.82, 1.06, 30.43], [3.66, 19.66, 30.43], [3.66, 1.09, 28.46], [1.82, 19.69, 28.5], [1.82, 1.09, 26.5], [3.66, 19.7, 26.6], [3.67, 0.92, 24.2], [1.82, 19.66, 24.79]], "largest_force_eV_per_A": 0.079}, "notes_on_the_results": {"warnings": ["The joined cell has rearranged, moving an atom of Te in Nb₅Te₄ by 4.7 Å, and another search could end elsewhere.", "The crystals have begun to react or mix, and the values include that. These atoms have lost at least half of their shortest bonds to their own crystal, and are bonded to the other: 1 Te of Nb₅Te₄ (from Nb to Mn) and 1 Te of Nb₅Te₄ (from Nb to Pd)."]}, "run_times": ["structure search with the learned potential PET-MAD and D3 (114 atoms): 242 s on 16 vCPUs (Intel Xeon).", "r²SCAN+rVV10 relaxation of a slab in our DFT code, 4 runs (54 to 114 atoms): 123 to 4,212 s each on 16 vCPUs (Intel Xeon).", "r²SCAN+rVV10 single point of a slab in our DFT code (114 atoms): 566 s on 60 vCPUs (Intel Xeon).", "r²SCAN+rVV10 single point of a slab in our DFT code, 2 runs (54 to 60 atoms): 182 to 223 s each on 16 vCPUs (Intel Xeon)."]}